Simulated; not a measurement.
{"formula": "CuCr(NH3)4O4", "space_group": "C2/c", "property": "electric field gradients and quadrupole couplings", "method": {"name": "r²SCAN+U+rVV10 (U = 3 eV on Cu and 1 eV on Cr)", "program": "dft", "known_error": "In our tests on 74 crystals, none a known magnet or with a U, 83 quadrupole couplings lay typically 10% from the measured ones, but small ones can be far off, and in four salts with nearly degenerate d orbitals Fe's Mössbauer splittings were mostly 1.6 to 3 times too large."}, "notes": ["The gradients are for atoms at rest. Vzz is the tensor's principal value of largest size. A coupling is the size of eQVzz/h, for the isotope's tabulated quadrupole moment Q (Stone, IAEA, INDC(NDS)-0833, 2021). A site's number counts its element's sites in the structure's order.", "The gradients are those of the magnetic state, whose order, uneven filling of the orbitals or slight distortion can give a site a gradient or an asymmetry that the structure's symmetry forbids. Where it makes a site's atoms differ, the largest is given. An NQR line leaves out the hyperfine field of that order, which would split it.", "Our tests had no ²H, and no ¹⁴N in a molecule. Where water or a CH₃, NH₃ or NH₄ group turns, a measured coupling is an average, and can be far smaller.", "The remaining notes are on the crystal's structure and ground state.", "In our tests on ten oxides and oxychlorides of divalent Cu, the gap in r²SCAN with a U missed measured ones by 0.4 eV on average, and was from 1.0 too narrow to 0.4 too wide.", "r²SCAN+U+rVV10 can choose the wrong magnetic order, or give one to a crystal that really has none."], "caution": "The crystal's structure or ground state is in some doubt; see the notes after the results.", "values": {"sites": {"Cu": {"Vzz_1e21_V_per_m2": -8.89, "asymmetry": 0.01, "Vzz_axis": "at 89° to its shortest bond (to N)", "isotope": "63Cu", "quadrupole_coupling_size_MHz": 47.3, "highest_NQR_line_MHz": 23.6}, "Cr": {"Vzz_1e21_V_per_m2": -0.55, "asymmetry": 0.67, "isotope": "53Cr", "quadrupole_coupling_size_MHz": 2.01, "highest_NQR_line_MHz": 1.08}, "O1": {"Vzz_1e21_V_per_m2": 3.45, "asymmetry": 0.04, "isotope": "17O", "quadrupole_coupling_size_MHz": 2.14, "highest_NQR_line_MHz": 0.641}, "O2": {"Vzz_1e21_V_per_m2": 3.28, "asymmetry": 0.11, "isotope": "17O", "quadrupole_coupling_size_MHz": 2.03, "highest_NQR_line_MHz": 0.608}, "N1": {"Vzz_1e21_V_per_m2": -4.74, "asymmetry": 0.08, "isotope": "14N", "quadrupole_coupling_size_MHz": 2.34, "highest_NQR_line_MHz": 1.81}, "N2": {"Vzz_1e21_V_per_m2": -4.82, "asymmetry": 0.27, "isotope": "14N", "quadrupole_coupling_size_MHz": 2.38, "highest_NQR_line_MHz": 1.94}, "H1": {"Vzz_1e21_V_per_m2": 3.07, "asymmetry": 0.08, "isotope": "2H", "quadrupole_coupling_size_MHz": 0.212, "highest_NQR_line_MHz": 0.163}, "H2": {"Vzz_1e21_V_per_m2": 3.23, "asymmetry": 0.09, "isotope": "2H", "quadrupole_coupling_size_MHz": 0.223, "highest_NQR_line_MHz": 0.172}, "H3": {"Vzz_1e21_V_per_m2": 3.04, "asymmetry": 0.07, "isotope": "2H", "quadrupole_coupling_size_MHz": 0.21, "highest_NQR_line_MHz": 0.161}, "H4": {"Vzz_1e21_V_per_m2": 3.54, "asymmetry": 0.08, "isotope": "2H", "quadrupole_coupling_size_MHz": 0.244, "highest_NQR_line_MHz": 0.188}, "H5": {"Vzz_1e21_V_per_m2": 3.06, "asymmetry": 0.08, "isotope": "2H", "quadrupole_coupling_size_MHz": 0.212, "highest_NQR_line_MHz": 0.163}, "H6": {"Vzz_1e21_V_per_m2": 3.26, "asymmetry": 0.07, "isotope": "2H", "quadrupole_coupling_size_MHz": 0.225, "highest_NQR_line_MHz": 0.173}}}, "structure": {"cell": {"a": 10.22, "b": 10.219, "c": 7.386, "beta": 109.67}, "sites": [["Cu", "4e", 0, 0.1903, 0.25], ["Cr", "4e", 0, 0.7006, 0.25], ["O", "8f", 0.049, 0.2067, 0.6026], ["O", "8f", 0.1303, 0.3922, 0.8775], ["N", "8f", 0.1437, 0.329, 0.2709], ["N", "8f", 0.1439, 0.0499, 0.2729], ["H", "8f", 0.1007, 0.0331, 0.6985], ["H", "8f", 0.1247, 0.4158, 0.3263], ["H", "8f", 0.1403, 0.3494, 0.1332], ["H", "8f", 0.1943, 0.0185, 0.4096], ["H", "8f", 0.2199, 0.0808, 0.2207], ["H", "8f", 0.2443, 0.303, 0.3433]], "relaxed_in": "r²SCAN+U+rVV10 (U = 3 eV on Cu and 1 eV on Cr)", "starting_structure": "a calculated one from the Open Quantum Materials Database"}, "ground_state": {"method": "r²SCAN+U+rVV10", "program": "dft", "energy_above_hull_meV_per_atom": 97, "magnetic_order": "antiferromagnetic"}, "notes_on_the_results": {"notes": ["By Löwdin's projections, Cu's d orbitals hold 9.33 electrons, and dxy + dx²−y² − (dxz + dyz)/2 − dz² is −0.58, with z along the axis of Vzz. These counts move charge from anions to cations, so they compare only between sites with like neighbours, and to about 0.03 electron. A positive imbalance makes Vzz more positive, but uneven p orbitals, which aren't counted, often outweigh it.", "The remaining notes are on the crystal's structure and ground state.", "The lowest calculated mixture of competing phases rests on the fitted energy of Cu, with which that metal's compounds are usually off by 0.1 eV for each of its atoms, and seldom by over 0.3. Alloys and other metal-rich compounds of Cu are left out in r²SCAN+U+rVV10, and one of them might lower the mixture.", "The electrons with a U may settle in several states, and this is the lowest that a search found in this cell."]}, "run_times": {"this_property": ["r²SCAN+U+rVV10 single point with electric field gradients (88 atoms, 60 k-points, spin-polarised): 2.3 min on 16 vCPUs (Intel Xeon).", "r²SCAN+U+rVV10 single point (88 atoms, 60 k-points, spin-polarised): 2.2 min on 16 vCPUs (Intel Xeon).", "Together these used 72 vCPU-minutes."]}}